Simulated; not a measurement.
{"formula": "Ba2Ta5O9", "space_group": "P4/mmm", "property": "orbital make-up of the electronic states", "method": {"name": "r²SCAN, with Löwdin's projections of the states", "program": "our DFT code", "known_error": "In our tests on 61 crystals, our DFT code and VASP agreed within 0.05 eV on a centre and 1 point on a share nine times in ten, but another choice of orbitals often changes a share by 10 to 60% of itself, and typically moves a centre by 0.1 eV, or by 0.3 for an early metal's d and 0.7 for a metal's p."}, "notes": ["Our DFT code projects the states on free atoms' orbitals, made orthogonal by Löwdin's method, and our own script averages over energy, so counts and shares are approximate.", "A shell's centre is the mean energy of the middle 80% of its filled states, over all its element's atoms, and its marks are the means around their 10% and 90% points. Its count includes its share of the bonds, so a formally empty shell has one too.", "What a shell has below the lowest energy that is counted, as in the 2s bands of N, O and F, is left out, so its count can be short.", "Energies are from the Fermi level, and states are counted down to −12 eV, or −17 for Ba 5p. A shell may have gaps between its marks, so its centre is a mean and needn't be a level. Weight in a distant band can pull a mark far out, and the centre too.", "Densities of states are of both spins, and are converged to about 5%, except beside narrow peaks and in dips. Those at the Fermi level are averaged over about 0.1 eV, so beside a steep edge they take in its tail.", "The rest of the states lies in shells that aren't named, such as most elements' outer s, or in no orbital, as between the atoms. Most metals' empty p shells aren't projected on, so their neighbours' counts and shares take in part of that weight.", "The empty d shell of Ba is projected on for the shares, and not for the counts.", "The d shell of Ba is wide enough to take in part of the neighbours' states, so its weight at the Fermi level can be too high.", "These states are calculated without spin–orbit coupling, which would split Ba 5p and Ta 5d."], "structure": {"cell": {"a": 4.171, "c": 12.205}, "sites": [["Ba", "2g", 0, 0, 0.169], ["Ta", "1c", 0.5, 0.5, 0], ["Ta", "2e", 0, 0.5, 0.5], ["Ta", "2h", 0.5, 0.5, 0.3385], ["O", "1b", 0, 0, 0.5], ["O", "2f", 0, 0.5, 0], ["O", "2h", 0.5, 0.5, 0.1612], ["O", "4i", 0, 0.5, 0.3259]], "relaxed_in": "r²SCAN", "starting_structure": "a calculated one from the Open Quantum Materials Database"}, "values": {"filled_shells": {"Ba 5p": {"electrons_per_atom": 5.9, "centre_eV": -14.29, "lower_mark_eV": -14.5, "upper_mark_eV": -12.8}, "Ta 5d": {"electrons_per_atom": 3.2, "centre_eV": -4.4, "lower_mark_eV": -8.4, "upper_mark_eV": -0.8}, "O 2p": {"electrons_per_atom": 5.0, "centre_eV": -6.47, "lower_mark_eV": -8.5, "upper_mark_eV": -4.7}}, "states_at_the_fermi_level_per_eV_per_atom": 0.13, "mean_states_per_eV_per_atom_in_ranges_from_the_fermi_level": {"−1.5 to 0 eV": 0.16, "−0.3 to 0 eV": 0.13, "0 to 0.3 eV": 0.13, "0 to 1.5 eV": 0.37}, "shares_at_the_fermi_level_percent": {"Ta 5d": 83, "O 2p": 11, "Ba 5d": 2, "the rest": 3}, "states_at_the_fermi_level_per_eV_per_atom_of_its_element": {"Ba 5d": 0.024, "Ta 5d": 0.34, "O 2p": 0.025}}, "ground_state": {"method": "r²SCAN", "program": "our DFT code", "energy_above_hull_meV_per_atom": 15, "magnetic_order": "none"}, "notes_on_the_results": {"notes": ["Within 1.5 eV of the Fermi level the density of states, per eV and atom and averaged over about 0.1 eV, is highest (0.57) at +0.90 eV. Within 1.5 eV of the Fermi level it is lowest (0.078) at −1.20 eV."]}, "run_times": {"this_property": ["Our DFT code, r²SCAN single point with density of states, 2 runs (16 atoms, 243 k-points, 1,536-point k-mesh for the density of states): 20 to 21 s each on 16 vCPUs (AMD EPYC).", "Of these, the runs added for the analysis of the shells (methods run: r²SCAN) used 5.3 vCPU-minutes.", "Of these, the runs added for the analysis of the Fermi level (methods run: r²SCAN) used 5.6 vCPU-minutes.", "A calculation may also rest on runs that weren't added for it."]}}